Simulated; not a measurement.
{"formula": "Ba2InOsO6", "space_group": "Fm-3m", "property": "relaxed structure and formation energy", "method": {"name": "r²SCAN", "program": "dft", "known_error": "On oxides and halides in our tests, it missed measured formation enthalpies by 0.07 eV per atom and volumes by 1% on average. Its competing phases and elements may have used any of our builds. Put on one zero, their energies agreed within 0.13 meV per atom in nine of ten, but about one magnetic run in fifty ended in another state."}, "notes": ["A learned potential took the relaxation's first steps, and DFT finished it. No distortion of lower symmetry was looked for, except any that an order of spins or orbitals brings, so the crystal may be unstable against one.", "The values with spin–orbit coupling rest on a further run, with no atom moved and the spins started along c. All the others leave it out.", "The hull is built from a list of measured and predicted phases of these elements, in the same method. Most of those were relaxed by a learned potential and then loosely by DFT, which in a few left the potential's cell as it was.", "In our tests the cohesive energies of 22 transition metals missed by 0.4 eV per atom on average, and a compound carries its elements' errors in proportion.", "The formation energy is relative to bcc Ba, tetragonal In, hcp Os and O₂ molecules.", "Our list of phases has no other structure of this formula, so none was compared.", "The relaxed crystal is itself among the listed phases, one from the Materials Project.", "Its gap is called direct or indirect in the zone of the magnetic cell, which is twice as large as the crystal's primitive cell and folds its bands.", "The magnetic orders were compared without spin–orbit coupling, which is strong on Os, and can change which is lowest.", "r²SCAN can choose the wrong magnetic order, or give one to a crystal that really has none."], "caution": "Some of these results are doubtful; see the notes after them.", "structure": {"cell": {"a": 8.237}, "sites": [["Ba", "8c", 0.25, 0.25, 0.25], ["In", "4a", 0, 0, 0], ["Os", "4b", 0.5, 0.5, 0.5], ["O", "24e", 0.2608, 0, 0]], "relaxed_in": "r²SCAN", "before_relaxation": {"source": "a calculated one from the Materials Cloud three-dimensional crystals database, as copied in the data set Massive Atomic Diversity", "space_group": "Fm-3m", "cell": {"a": 8.207}, "sites": [["Ba", "8c", 0.25, 0.25, 0.25], ["In", "4a", 0, 0, 0], ["Os", "4b", 0.5, 0.5, 0.5], ["O", "24e", 0.2608, 0, 0]]}}, "values": {"formation_energy_eV_per_atom": -2.227, "energy_above_hull_meV_per_atom": 0, "cohesive_energy_eV_per_atom": 5.39, "band_gap_eV": 1.17, "gap_is_direct": false, "least_direct_gap_eV": 1.39, "density_g_per_cm3": 8.03, "volume_Å3_per_atom": 13.97, "magnetic_order": "antiferromagnetic", "kind_of_order_is_decided_in_this_method": true, "net_moment_μB_per_formula_unit": 0.0, "formation_energy_with_spin_orbit_eV_per_atom": -2.228, "band_gap_with_spin_orbit_eV": 1.17, "dimensions_of_bonding": 3, "is_polar": false, "nearest_neighbours_Å": {"Os–O": 1.97, "In–O": 2.15, "Ba–O": 2.91}, "neighbours": {"Ba": "12 O at 2.91 Å [BaO₁₂ cuboctahedron]", "In": "6 O at 2.15 Å [InO₆ octahedron]", "Os": "6 O at 1.97 Å [OsO₆ octahedron]", "O": "1 Os at 1.97 Å, 1 In at 2.15 Å (Os–O–In 180°) and 4 Ba at 2.91 Å"}, "shortest_distances_of_other_pairs_Å": {"Ba–In": 3.57, "Ba–Os": 3.57}, "lowest_mixture_of_other_formulas": [{"formula": "Ba3In2OsO9", "space_group": "Immm", "share_of_atoms": 0.5, "formation_energy_eV_per_atom": -2.233, "structure_is_by_analogy": true}, {"formula": "Ba3InOs2O9", "space_group": "P6_3/mmc", "share_of_atoms": 0.5, "formation_energy_eV_per_atom": -2.123, "structure_is_by_analogy": true}], "energy_above_that_mixture_meV_per_atom": -49}, "notes_on_the_results": {"notes": ["Through its 12 O, Ba shares faces with 6 Ba, 4 In and 4 Os, and corners with 12 Ba. Through its 6 O, In shares faces with 8 Ba, and corners with 6 Os. Through its 6 O, Os shares faces with 8 Ba, and corners with 6 In.", "Without a U, the gap in r²SCAN of a compound with moments on an open d shell can be several times too narrow."]}, "run_times": {"relaxation_and_ground_state": ["r²SCAN single point, 8 runs: from 2 s (10 atoms, 4×4×4 k-mesh, light settings) to 33 s (20 atoms, 150 k-points, spin-polarised) on 4 vCPUs, summing to 88 s.", "r²SCAN relaxation (10 atoms, 4×4×4 k-mesh, spin-polarised, 5 steps): 13 s on 4 vCPUs (Intel Xeon Platinum 8488C).", "r²SCAN single point with band energies, 2 runs (20 atoms, 150 k-points, spin-polarised): 3 s (bands at 66 k-points) and 4 s (bands at 55 k-points) on one H100 GPU.", "r²SCAN single point with band energies, 2 runs (20 atoms, spin-polarised): 21 s (36 k-points, bands at 12 k-points) and 82 s (150 k-points, bands at 30 k-points) on 4 vCPUs (AMD EPYC).", "r²SCAN+SOC single point with band energies (20 atoms, 36 k-points, bands at 12 k-points): 56 s on 16 vCPUs (AMD EPYC).", "Together these used 29 vCPU-minutes and 7 s of an H100."]}}